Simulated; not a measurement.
{"formula": "Pt", "space_group": "Fm-3m", "property": "dilute substitutional solute", "of": {"solute": "S"}, "method": {"name": "r²SCAN supercell, relaxed in a fixed cell and corrected for its strain", "program": "dft", "known_error": "In pure non-magnetic metals, plain r²SCAN missed 22 measured heats of solution by 0.13 eV on average and up to 0.5, 32 changes of volume by 0.6 Å³ and up to 3.8, with transition metals' the worst, and 18 bindings with a vacancy by 0.07 eV and up to 0.2, and all three heats at saturation were 0.3 to 0.7 eV too high."}, "notes": ["One atom of S took the place of one of Pt in a supercell of 48 atoms that repeats every 9.7 Å, and the atoms were relaxed in the fixed cell.", "No site between the atoms was calculated. Each relaxation kept its starting symmetry, so a lower form with less would have been missed. Zero-point motion and the entropy of vibrations are left out.", "The values leave out spin–orbit coupling."], "caution": "The crystal's structure or ground state is in some doubt; see the notes after the results.", "structure": {"cell": {"a": 3.94}, "sites": [["Pt", "4a", 0, 0, 0]], "relaxed_in": "r²SCAN", "starting_structure": "a measured one from the Crystallography Open Database"}, "values": {"replaces": "Pt", "heat_of_solution_from_its_element_eV": 1.7, "heat_of_solution_at_saturation_eV": 2.79, "change_of_volume_Å3_per_solute_atom": 0.0, "strongest_binding_with_a_neighbouring_vacancy_eV": 1.31}, "ground_state": {"method": "r²SCAN", "program": "dft", "energy_above_hull_meV_per_atom": 0, "magnetic_order": "none"}, "notes_on_the_results": {"notes": ["Its heat of solution is 1.70 eV, counted from orthorhombic S₈ (space group Fddd). At saturation the heat is 2.79 eV, with a chemical potential, counted from the element at 0 K, of −1.09 eV for S, in equilibrium with solid PtS from the Materials Project. The higher that is, the less dissolves.", "Relaxing moves the nearest atoms: 12 Pt by 0.01 Å inwards on average. By the cell's stress and the host's bulk modulus, each atom of S would hardly change the crystal's volume, by 0.0 Å³. No moment was put on the solute.", "Its binding energy with a vacancy of Pt at 2.79 Å is 1.31 eV, so they attract. There the S moves 0.87 Å towards the empty site, which is 31% of the way. That is counted from the solute and the vacancy in cells of their own, with every cell corrected for its strain.", "The remaining notes are on the crystal's structure and ground state.", "Learned potentials relaxed some other structures of this formula and put them higher, and DFT didn't calculate them, so one may still be lower."]}, "run_times": {"this_property": ["Choice of a supercell: 4 s on 16 vCPUs (AMD EPYC).", "r²SCAN single point, 3 runs (1 atom, 10,080 k-points): 39 to 46 s each on 4 vCPUs (AMD EPYC), summing to 2.1 min.", "r²SCAN single point, 6 runs: from 67 s (48 atoms, 3×3×3 k-mesh, spin-polarised) to 4.8 min (47 atoms, 210 k-points) on 16 vCPUs (AMD EPYC), summing to 15 min.", "r²SCAN relaxation in a fixed cell, 6 runs (3×3×3 k-mesh): from 29 s (48 atoms, 4 steps) to 2.0 min (47 atoms, 8 steps) on 16 vCPUs (AMD EPYC), summing to 5.4 min.", "Together these used 5.5 vCPU-hours.", "Its runs, timed or not, include those on the perfect crystal, but not any shared ones behind its elements' energies and its competing phases."]}}